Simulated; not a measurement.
{"formula": "ThCd3", "space_group": "P6_3/mmc", "property": "optical response and colour of a metal", "method": {"name": "r²SCAN", "program": "dft", "known_error": "In our tests on 21 metals, its reflectance near 633 nm missed the measured one by 4 percentage points in the median, but by 19 to 28 in copper, TiN and AuAl₂, and in an earlier test by 38 in VN."}, "notes": ["The spectrum is that of independent particles, without local fields or spin–orbit coupling. The free electrons' damping isn't calculated, but taken as 0.1 eV. The transitions between bands are smeared by 0.1 eV, and their lifetimes, which would smooth peaks and dips, are left out.", "A reflectance is a flat surface's at normal incidence, and the colour is that of its mirror reflection in daylight. They and ε are means over polarisations. The film is free-standing and has that mean ε, and the sunlight is AM1.5G. The sphere is far smaller than the wavelength, and a value for a range is a mean over photon energy. The dip is the lowest clear local minimum from 390 to 750 nm, and its place is only rough.", "The lowest plasmon is taken as the first energy at which ε₁ rises through zero with an ε₂ under 2, or under 5 if that zero is sharp. The strongest peak of energy loss can lie far higher. Over 8 eV ε₁ often grazes zero, so the plasmon can be many eV wide, and another zero could have counted. Its energy hasn't been tested against measurement."], "values": {"unscreened_plasma_energy_of_free_electrons_eV": 3.62, "least_unscreened_plasma_energy_over_polarisations_eV": 3.5, "polarisation_of_plasmon_and_onset": "none, as they are those of the mean ε", "lowest_plasmon_eV": 10.48, "interband_onset_eV": null, "reflectance_percent": {"450 nm": 47, "550 nm": 63, "633 nm": 65, "650 nm": 65}, "permittivity_at_633_nm": {"ε1": -7.4, "ε2": 17}, "dip_in_reflectance": {"wavelength_nm": 400, "reflectance_percent": 39}, "interband_ε2": {"0.5 eV": 53, "0.75 eV": 58, "1 eV": 49, "1.25 eV": 38, "1.5 eV": 25, "2 eV": 17, "3 eV": 8.3, "5 eV": 10}, "plasmonic_quality_−ε1/ε2_at_633_nm": 0.43, "colour_CIELAB": {"L*": 83, "a*": -4, "b*": 14, "C*": 14}, "sunlight_absorbed_by_an_opaque_piece_percent": 37, "daylight_through_a_10_nm_film_percent": 28, "width_of_hyperbolic_range_eV": 0.0, "absorption_of_a_small_sphere_in_water_um2_per_um3": {"400 to 700 nm": 24, "700 to 1350 nm": 4.2}, "mean_interband_ε2_from_800_to_2500_nm": 45}, "structure": {"cell": {"a": 6.82, "c": 4.934}, "sites": [["Th", "2c", "1/3", "2/3", 0.25], ["Cd", "6h", 0.845, 0.69, 0.25]], "relaxed_in": "r²SCAN", "starting_structure": "a calculated one from the Materials Project"}, "ground_state": {"method": "r²SCAN", "program": "dft", "energy_above_hull_meV_per_atom": 3, "magnetic_order": "none"}, "notes_on_the_results": {"notes": ["The free electrons' plasma energy is 3.62 eV (3.7 across c and 3.5 along c). The mean ε₁ first rises through zero at 0.62 eV, but with an ε₂ of 60 that is too damped to count as a plasmon. The lowest zero that is sharp, or has little loss, is the plasmon at 10.48 eV.", "Up to 8 eV, the mean ε₂ of the transitions between bands has a local peak of 11 at 5.0 eV. It is already over 1 at 0.3 eV, the lowest energy that is looked at, so no onset is given. A clear window, in which it stays under 1 just above the plasmon, is looked for only where the plasmon lies under 5 eV.", "At 633 nm, by axis, ε is −13 + 13i across c and 2.9 + 25i along c. Depending on the polarisation, it reflects 70% across c and 56% along c, a contrast of 15 points by the unrounded values.", "Between 0.5 and 5 eV, a small sphere of it in water absorbs with its most prominent peak at 2.76 eV, where its cross-section for each volume is 38 μm² per μm³ and ε is −2.0 + 6.1i for the polarisation that absorbs most. By 5 eV that cross-section has risen further, to 48. The sphere's plasmon needs ε₁ near −3.5 and a small ε₂.", "From 2.96 eV to 3.72 eV, ε₁ is negative for one polarisation and positive for another, and that is the widest of several such stretches. But to count as hyperbolic it has to be larger in size than ε₂ in both, and no such range is 0.05 eV wide. Within that stretch it comes nearest at 3.21 eV, where ε is 1.3 + 7.6i across c and −2.4 + 13i along c."]}, "run_times": {"this_property": ["r²SCAN single point with independent-particle optics (8 atoms, 441 k-points, 80 empty bands): 20 min on 4 vCPUs (AMD EPYC)."]}}